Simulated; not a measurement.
{"formula": "Sc6P2S", "space_group": "P2_1/c", "property": "orbital make-up of the electronic states", "method": {"name": "r²SCAN, with Löwdin's projections of the states", "program": "our DFT code", "known_error": "In our tests on 61 crystals, our DFT code and VASP agreed within 0.05 eV on a centre and 1 point on a share nine times in ten, but another choice of orbitals often changes a share by 10 to 60% of itself, and typically moves a centre by 0.1 eV, or by 0.3 for an early metal's d and 0.7 for a metal's p."}, "notes": ["Our DFT code projects the states on free atoms' orbitals, made orthogonal by Löwdin's method, and our own script averages over energy, so counts and shares are approximate.", "A shell's centre is the mean energy of the middle 80% of its filled states, over all its element's atoms, and its marks are the means around their 10% and 90% points. Its count includes its share of the bonds, so a formally empty shell has one too.", "Energies are from the Fermi level, and states are counted down to −17 eV. A shell may have gaps between its marks, so its centre is a mean and needn't be a level. Weight in a distant band can pull a mark far out, and the centre too.", "Densities of states are of both spins, and are converged to about 5%, except beside narrow peaks and in dips. Those at the Fermi level are averaged over about 0.1 eV, so beside a steep edge they take in its tail.", "The rest of the states lies in shells that aren't named, such as most elements' outer s, or in no orbital, as between the atoms. Most metals' empty p shells aren't projected on, so their neighbours' counts and shares take in part of that weight.", "The d shell of Sc is wide enough to take in part of the neighbours' states, so its weight in the filled states and at the Fermi level can be too high."], "values": {"filled_shells": {"Sc 3d": {"electrons_per_atom": 1.9, "centre_eV": -1.69, "lower_mark_eV": -6.2, "upper_mark_eV": -0.2}, "P 3p": {"electrons_per_atom": 4.1, "centre_eV": -3.53, "lower_mark_eV": -4.9, "upper_mark_eV": -2.5}, "S 3p": {"electrons_per_atom": 4.7, "centre_eV": -5.42, "lower_mark_eV": -6.0, "upper_mark_eV": -3.4}}, "states_at_the_fermi_level_per_eV_per_atom": 0.87, "mean_states_per_eV_per_atom_in_ranges_from_the_fermi_level": {"−1.5 to 0 eV": 0.73, "−0.3 to 0 eV": 0.83, "0 to 0.3 eV": 0.84, "0 to 1.5 eV": 0.8}, "shares_at_the_fermi_level_percent": {"Sc 3d": 87, "P 3p": 2, "S 3p": 1, "the rest": 10}, "states_at_the_fermi_level_per_eV_per_atom_of_its_element": {"Sc 3d": 1.13, "P 3p": 0.083, "S 3p": 0.065}}, "structure": {"cell": {"a": 6.021, "b": 6.821, "c": 10.447, "beta": 123.1}, "sites": [["Sc", "4e", 0.0931, 0.0398, 0.2612], ["Sc", "4e", 0.2149, 0.6662, 0.0606], ["Sc", "4e", 0.4068, 0.1879, 0.0596], ["P", "4e", 0.3227, 0.1262, 0.7641], ["S", "2a", 0, 0, 0]], "relaxed_in": "r²SCAN", "starting_structure": "a calculated one from the Alexandria database"}, "ground_state": {"method": "r²SCAN", "program": "our DFT code", "energy_above_hull_meV_per_atom": 44, "magnetic_order": "none"}, "notes_on_the_results": {"notes": ["Within 1.5 eV of the Fermi level the density of states, per eV and atom and averaged over about 0.1 eV, is highest (1.18) at −0.70 eV. It stays above half of that from −0.93 to +0.42 eV. Within 1.5 eV of the Fermi level it is lowest (0.13) at the lower end of that range."]}, "run_times": {"this_property": ["Our DFT code, r²SCAN single point with density of states (18 atoms, 120 k-points, 880-point k-mesh for the density of states): 82 s on 16 vCPUs (AMD EPYC)."]}}